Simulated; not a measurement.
{"material": "amorphous Ta₆₂Hf₂₈Zr₁₀ oxide", "family": "amorphous high-κ oxides", "design": {"base": "Ta", "second": "Hf", "second_percent": 28, "third": "Zr", "third_percent": 10, "fourth": null, "fourth_percent": 0, "nitrogen": 0}, "nominal_atomic_percent": {"Hf": 8.46, "O": 69.79, "Ta": 18.73, "Zr": 3.02}, "method": "One cell of this glass, which learned potentials quenched from the melt and DFT then relaxed. One cell's values scatter about the glass's. Springs kept the hot anions from pairing. So fast a quench leaves more disorder than a real glass has, and the composition may really crystallise or unmix. VASP then calculated the cells in r²SCAN+rVV10 at one k-point, without spin. A cell counts as relaxed if no force is over 0.15 eV/Å. A learned potential proposes how the ions follow a strain or a field, and directions in which it slides are pinned. That can leave one cell's modulus a fifth too high. The moduli are Voigt's averages, an upper bound. Neighbours are counted within 1.32 times the cation's usual distance to its three nearest anions, and their means are over the cations. The mean bond length averages each kind of bond's median. The formation energy is from the elements' crystals and molecules, whose runs had their own cutoff and k-meshes, with no correction. The electrons' responses are plain r²SCAN's. The spectrum is of independent electrons on a finer mesh, with the empty bands raised by HSE06's shift. Tauc's line is fitted where α is 30,000 to 200,000 per cm, and no gap is given where it ends well below the cells' lowest transitions. The index is at 633 nm, from ε∞ in a finite field, with that spectrum's dispersion.", "check_against_measurements": {"summary": "Against measurements on dense films and bulk glasses of oxides and oxynitrides, this method's mean error, and its root-mean-square error in a change, were: density 1% low and 5% (45 cases); Young's modulus 18% low and 21% (29 cases); index 1% high and 3% (34 cases); dielectric constant κ 3% low and 37% (76 cases); Tauc gap 13% low and 23% (31 cases, and 1 with no value). Over amorphous materials of all sorts, they were 1% high and 2% for 50 bond lengths, and 1% high and 13% for 53 coordination numbers. No formation energy or thermal conductivity was compared.", "properties": {"density": {"bar": "met", "least_change_taken_as_resolved": "12%"}, "Young's modulus": {"bar": "missed, with an error in a change of 21% (23% among films), against a bar of 11% and 64% for predicting no change", "least_change_taken_as_resolved": "26%"}, "refractive index": {"bar": "missed, with an error in a change of 4.1% among films, against a bar of 3.5% and 19% for predicting no change", "least_change_taken_as_resolved": "7%"}, "dielectric constant κ": {"bar": "missed, with an error in a change of 37% (45% among films), against a bar of 15% and 90% for predicting no change", "least_change_taken_as_resolved": "57%"}, "Tauc gap": {"bar": "missed, with an error in a change of 23%, against a bar of 9% and 39% for predicting no change", "least_change_taken_as_resolved": "26%"}, "mean bond length": {"bar": "missed, with an error in a change of 2.7% among films, against a bar of 2% and 22% for predicting no change", "least_change_taken_as_resolved": "4%"}, "mean coordination number": {"bar": "missed, with an error in a change of 13% (15% among films), against a bar of 10% and 69% for predicting no change", "least_change_taken_as_resolved": "17%"}}}, "atoms_in_the_cell": {"Hf": 8, "O": 67, "Ta": 18, "Zr": 3}, "density_g_per_cm3": 7.729, "youngs_modulus_gpa": 105.136, "mean_coordination": 5.828, "mean_bond_length_angstrom": 2.012, "formation_energy_ev_per_atom": -3.26, "static_dielectric_constant": 18.111, "refractive_index": 2.097, "tauc_gap_ev": 4.864, "bulk_modulus_gpa": 103.481, "shear_modulus_gpa": 39.505, "electronic_dielectric_constant": 4.231, "hse06_gap_between_levels_at_gamma_ev": 5.001, "failures": [], "structure_from_the_learned_potential": {"cubic_cell_side_angstrom": 10.959, "positions_angstrom": {"Hf": [[9.129, 4.086, 7.476], [8.046, 0.588, 7.589], [2.861, 10.064, 6.807], [10.852, 10.651, 0.38], [8.649, 7.671, 6.503], [10.318, 3.138, 10.777], [8.914, 0.35, 4.038], [3.437, 2.775, 7.571]], "O": [[9.41, 0.32, 5.992], [6.046, 4.867, 0.012], [7.14, 10.302, 4.39], [0.488, 8.855, 1.319], [2.833, 7.797, 6.407], [5.494, 6.486, 1.974], [3.281, 9.159, 8.654], [8.634, 6.405, 10.346], [8.065, 9.462, 7.421], [1.931, 2.659, 9.076], [6.834, 8.218, 10.67], [6.244, 2.193, 1.043], [8.281, 3.179, 0.041], [10.316, 4.453, 9.244], [1.899, 7.677, 3.62], [4.964, 3.299, 6.435], [0.331, 6.318, 0.088], [10.81, 3.668, 6.432], [1.571, 10.459, 10.311], [5.069, 8.022, 4.566], [1.269, 0.262, 7.394], [4.121, 3.676, 1.138], [10.552, 6.818, 2.65], [8.67, 0.866, 1.978], [5.766, 5.368, 4.6], [9.619, 9.582, 3.322], [2.634, 2.159, 2.876], [3.004, 5.108, 10.19], [3.728, 0.731, 8.155], [2.096, 2.525, 6.08], [9.202, 9.275, 0.328], [0.747, 6.12, 5.853], [6.871, 1.838, 8.833], [5.308, 2.815, 3.656], [10.777, 1.545, 4.263], [4.896, 6.825, 10.058], [4.573, 3.111, 9.426], [4.409, 10.45, 5.593], [7.834, 6.955, 4.842], [3.105, 5.351, 4.873], [3.463, 1.377, 0.218], [4.652, 0.276, 2.913], [4.734, 10.055, 10.792], [1.591, 9.792, 5.318], [9.462, 6.091, 7.495], [0.542, 0.744, 1.87], [7.918, 7.425, 2.164], [5.667, 9.086, 2.271], [9.969, 3.132, 1.914], [7.302, 4.471, 8.821], [7.265, 7.37, 8.273], [7.823, 2.181, 3.9], [4.869, 6.356, 7.255], [7.672, 4.542, 2.702], [2.73, 5.522, 1.942], [9.462, 2.045, 7.801], [1.261, 6.844, 8.577], [10.305, 8.306, 5.727], [1.224, 3.248, 0.779], [8.118, 10.746, 9.504], [9.944, 8.271, 8.95], [3.388, 7.679, 0.839], [10.4, 1.322, 10.294], [7.782, 4.019, 6.013], [6.786, 1.353, 6.187], [2.702, 4.741, 7.447], [0.944, 3.998, 3.883]], "Ta": [[0.719, 2.406, 2.786], [8.016, 2.604, 1.987], [6.41, 3.045, 10.092], [3.289, 10.738, 9.76], [4.468, 6.456, 5.454], [6.42, 2.943, 5.328], [4.402, 2.014, 2.266], [10.575, 6.453, 9.36], [5.395, 9.886, 4.085], [6.923, 6.16, 9.705], [8.234, 8.928, 9.466], [1.517, 4.464, 5.615], [1.171, 7.955, 5.274], [5.162, 8.443, 0.655], [9.61, 8.284, 2.03], [7.024, 6.159, 3.268], [2.777, 3.128, 10.628], [4.191, 5.629, 0.802]], "Zr": [[1.438, 7.059, 1.751], [3.209, 6.468, 8.494], [0.121, 1.501, 6.456]]}}, "structure_relaxed_by_dft": {"cubic_cell_side_angstrom": 10.902, "positions_angstrom": {"Hf": [[9.176, 4.198, 7.512], [8.09, 0.707, 7.514], [3.32, 9.887, 6.332], [10.076, 0.191, 0.25], [8.789, 7.808, 6.684], [10.425, 3.637, 0.18], [9.112, 0.246, 3.848], [3.512, 2.569, 7.615]], "O": [[9.361, 0.359, 5.892], [5.921, 4.899, 10.899], [7.529, 9.936, 4.157], [10.71, 7.819, 0.278], [3.125, 7.837, 5.669], [5.434, 6.088, 2.344], [2.661, 9.084, 8.092], [8.22, 6.877, 10.573], [7.823, 9.564, 7.458], [2.307, 1.861, 9.332], [6.23, 9.048, 10.132], [6.38, 2.335, 1.174], [8.333, 3.5, 0.278], [9.967, 4.651, 9.359], [1.431, 8.066, 3.213], [5.03, 3.289, 6.626], [0.444, 5.486, 0.186], [10.803, 3.799, 6.367], [0.763, 10.225, 10.219], [5.575, 7.641, 4.401], [0.909, 0.316, 7.627], [4.146, 3.685, 1.429], [10.203, 6.646, 2.495], [8.757, 0.936, 1.835], [5.953, 5.224, 4.977], [9.823, 9.483, 2.802], [2.841, 1.754, 3.156], [3.113, 4.854, 10.329], [3.657, 0.565, 7.538], [2.089, 2.49, 6.138], [8.717, 9.41, 0.366], [1.018, 6.25, 5.593], [7.083, 1.849, 8.988], [5.417, 2.94, 3.789], [10.893, 1.403, 4.23], [4.877, 6.901, 10.059], [4.688, 2.941, 9.499], [4.835, 10.029, 5.077], [8.086, 6.855, 5.083], [3.335, 5.114, 5.037], [3.813, 1.348, 0.703], [5.466, 0.331, 2.84], [3.555, 10.122, 10.331], [1.694, 9.964, 5.299], [9.634, 6.189, 7.541], [0.509, 0.688, 1.739], [7.512, 7.712, 2.484], [5.031, 8.941, 1.865], [10.055, 3.175, 2.167], [7.298, 4.541, 8.838], [7.203, 7.315, 8.175], [7.934, 2.031, 3.958], [4.649, 6.345, 7.424], [7.75, 4.589, 2.931], [2.645, 5.576, 2.193], [9.498, 2.167, 7.686], [1.216, 6.802, 8.784], [10.337, 8.491, 5.659], [1.468, 3.077, 0.953], [8.741, 10.854, 9.38], [9.667, 8.25, 8.797], [3.058, 7.446, 0.558], [10.424, 1.883, 10.29], [7.88, 3.948, 6.057], [6.683, 1.297, 6.22], [2.564, 4.513, 7.65], [1.147, 3.855, 3.867]], "Ta": [[1.011, 2.16, 2.755], [8.119, 2.778, 2.18], [6.568, 3.105, 10.204], [2.08, 10.675, 9.026], [4.52, 6.404, 5.568], [6.434, 2.96, 5.422], [4.611, 1.925, 2.418], [10.472, 6.579, 9.559], [5.831, 9.484, 3.618], [6.743, 6.207, 9.624], [8.048, 9.073, 9.438], [1.575, 4.422, 5.558], [1.167, 8.107, 5.015], [4.527, 8.74, 0.098], [9.241, 8.076, 1.758], [7.033, 6.176, 3.651], [3.088, 2.846, 10.793], [4.169, 5.64, 1.094]], "Zr": [[1.193, 6.806, 1.609], [3.075, 6.086, 8.743], [0.092, 1.594, 6.359]]}}, "run_times": ["melt and quench on the learned potential PET-MAD-S 1.6 (with VASP's single points, to correct its pressure), 6 runs (96 to 103 atoms): 6,347 to 7,674 s each on 4 vCPUs (AMD EPYC).", "r²SCAN+rVV10 relaxation in VASP, 6 runs (96 to 103 atoms): 267 to 2,625 s each on 16 vCPUs (AMD EPYC, Intel Xeon).", "r²SCAN response to a field in VASP, 4 runs (96 to 103 atoms): 1,838 to 2,195 s each on 16 vCPUs (AMD EPYC).", "r²SCAN+rVV10 force constants in VASP, 4 runs (96 to 103 atoms): 531 to 863 s each on 16 vCPUs (AMD EPYC).", "r²SCAN+rVV10 elastic constants in VASP, 6 runs (96 to 103 atoms): 1,015 to 1,572 s each on 16 vCPUs (AMD EPYC, Intel Xeon).", "HSE06 levels in VASP, 4 runs (96 to 103 atoms): 235 to 398 s each on 16 vCPUs (AMD EPYC, Intel Xeon).", "r²SCAN optical spectrum in VASP, 4 runs (96 to 103 atoms): 697 to 899 s each on 16 vCPUs (AMD EPYC)."]}